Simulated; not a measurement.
{"formula": "CuMg14AlO16", "space_group": "P4/mmm", "property": "lattice thermal conductivity", "of": {"temperature_K": 300}, "method": {"name": "the phonons' Boltzmann equation with three-phonon, four-phonon and isotope scattering, and wave-like tunnelling between branches, on forces from r²SCAN", "program": "The DFT code, phono3py 4.13 and FourPhonon 1.3, with our own scripts for the force constants", "known_error": "In our test of r²SCAN near 300 K on 44 crystals that are bonded in three dimensions, it lay typically 13% above single crystals' measured values and 50% above polycrystals', and one in ten was off by a factor of 2."}, "notes": ["The conductivity is a mean over directions, for the perfect lattice as it is at 0 K, whether or not that survives to this temperature.", "The force constants were fitted to the forces in 46 randomly displaced supercells, with Born charges found by perturbation theory with r²SCAN.", "The strongest bonds set the cubic forces' share, which says little of a loosely held atom.", "The carriers' medians are weighted by the heat that each mode carries, and that of the free path needn't be the product of the other two. These medians follow whichever modes still carry the heat, so more scattering can raise them.", "Branches are counted from the lowest at each wavevector.", "The phonons' mesh has 225 wavevectors, and a listed mode's share of the heat is that of all its equivalent wavevectors together. The modes nearest Γ also stand for the longer waves that the mesh misses, so their shares, and those of the lowest frequencies, depend on the mesh.", "Tunnelling between branches is in the conductivity, and is left out of the shares of the heat and of the medians.", "This cell is nearly made up of copies of a smaller one, whose branches it folds together, so tunnelling's share isn't settled. In our test, on structures that a learned potential relaxed and with its forces, practically pure MgO, Si and AlN in cells of 16 to 64 atoms got 11 to 25% less conductivity than in their own cells, and up to 22% of it counted as tunnelling, against under 1%.", "The crystal is taken as perfectly ordered, and any mixing of its elements on one kind of site, as in a solid solution, would usually lower the conductivity, and greatly if their masses differ widely.", "Wavevectors q are in the reciprocal axes of the conventional cell.", "The remaining notes are on the crystal's structure and ground state.", "r²SCAN binds monovalent Cu in oxides too weakly against divalent Cu and the metal, by about 0.1 eV for each Cu atom in our test against measurement. So it makes Cu₂O unstable against CuO and Cu, though the real one is stable.", "r²SCAN puts Cu's and Ag's filled d levels too high, so such a compound's gap is typically 0.8 to 1.5 eV too narrow, and can close."], "caution": "Some of these results are doubtful; see the notes after them.", "values": {"conductivity_W_per_m_K": 12, "conductivity_by_axis_W_per_m_K": null, "isotopically_pure_conductivity_W_per_m_K": 12, "conductivity_in_100_nm_grains_W_per_m_K": 6.8, "frequency_below_which_heat_is_carried_in_100_nm_grains_cm-1": {"50%": 193, "90%": 409}, "percent_of_heat_by_the_lowest_three_branches_in_100_nm_grains": 29, "lattice_thermal_diffusivity_mm2_per_s": 3.7, "isochoric_heat_capacity_MJ_per_m3_K": 3.32, "heat_carriers": {"median_free_path_nm": 87, "median_speed_km_per_s": 5.2, "median_lifetime_ps": 22, "percent_of_heat_capacity_that_carries_half_the_heat": 0.15}, "frequency_below_which_heat_is_carried_cm-1": {"50%": 69, "90%": 325}, "percent_of_heat_by_frequency_cm-1": {"0 to 50": 24, "50 to 100": 35, "100 to 150": 5, "150 to 200": 9, "200 to 250": 10, "250 to 300": 4, "300 to 350": 3, "350 to 400": 3, "400 to 450": 2, "over 450": 4}, "percent_of_heat_by_branch": {"1": 26, "2": 30, "3": 5, "4": 1, "5": 3, "6": 2, "7 to 96": 34}, "modes_that_carry_the_most_heat": [{"branch": 1, "at": "q = (1/5, 0, 0)", "equivalent_wavevectors": 4, "frequency_cm-1": 46, "speed_km_per_s": 5.7, "lifetime_ps": 120, "percent_of_heat": 15.7}, {"branch": 2, "at": "q = (1/5, 0, 1/9)", "equivalent_wavevectors": 8, "frequency_cm-1": 70, "speed_km_per_s": 5.2, "lifetime_ps": 46, "percent_of_heat": 9.3}, {"branch": 2, "at": "q = (1/5, 0, 0)", "equivalent_wavevectors": 4, "frequency_cm-1": 48, "speed_km_per_s": 5.8, "lifetime_ps": 66, "percent_of_heat": 8.7}, {"branch": 1, "at": "q = (0, 0, 1/9)", "equivalent_wavevectors": 2, "frequency_cm-1": 54, "speed_km_per_s": 5.7, "lifetime_ps": 93, "percent_of_heat": 7.1}, {"branch": 2, "at": "q = (0, 0, 1/9)", "equivalent_wavevectors": 2, "frequency_cm-1": 54, "speed_km_per_s": 5.7, "lifetime_ps": 93, "percent_of_heat": 7.1}, {"branch": 2, "at": "q = (1/5, 1/5, 0)", "equivalent_wavevectors": 4, "frequency_cm-1": 66, "speed_km_per_s": 5.4, "lifetime_ps": 26, "percent_of_heat": 2.7}, {"branch": 3, "at": "q = (1/5, 0, 0)", "equivalent_wavevectors": 4, "frequency_cm-1": 67, "speed_km_per_s": 8.1, "lifetime_ps": 8.7, "percent_of_heat": 2.2}, {"branch": 5, "at": "q = (1/5, 0, 2/9)", "equivalent_wavevectors": 8, "frequency_cm-1": 130, "speed_km_per_s": 4.5, "lifetime_ps": 8.9, "percent_of_heat": 1.0}], "heat_capacity_weighted_anharmonic_linewidth_percent_of_frequency": 2.0, "cubic_forces_at_classical_thermal_displacements_percent_of_harmonic": 13, "four_phonon_percent_of_heat_carrying_phonons_scattering": 9, "tunnelling_percent_of_conductivity": null}, "structure": {"cell": {"a": 8.441, "c": 4.178}, "sites": [["Cu", "1a", 0, 0, 0], ["Mg", "2f", 0, 0.5, 0], ["Mg", "4j", 0.2447, 0.2447, 0], ["Mg", "4m", 0.2453, 0, 0.5], ["Mg", "4o", 0.2479, 0.5, 0.5], ["Al", "1c", 0.5, 0.5, 0], ["O", "1b", 0, 0, 0.5], ["O", "1d", 0.5, 0.5, 0.5], ["O", "2e", 0, 0.5, 0.5], ["O", "4k", 0.2509, 0.2509, 0.5], ["O", "4l", 0.269, 0, 0], ["O", "4n", 0.2717, 0.5, 0]], "relaxed_in": "r²SCAN", "starting_structure": "a calculated one from the Alexandria database"}, "ground_state": {"method": "r²SCAN", "program": "dft", "energy_above_hull_meV_per_atom": 71, "magnetic_order": "none"}, "notes_on_the_results": {"notes": ["The values by direction aren't settled, since the mesh of phonons is too coarse for them.", "The conductivity would be 12% higher without four-phonon scattering, and unchanged in the relaxation-time approximation.", "Our own correction for the longest sound waves, which phono3py's mesh samples poorly, gives 19% of the conductivity.", "The grains' walls are taken to scatter every phonon. The conductivity in grains includes 1.4 W/(m K) of tunnelling, which was calculated again with the walls' scattering added to the modes' widths.", "Tunnelling isn't calculated again for the mean values without four-phonon scattering and with one isotope of each element, but is held at 1.4 W/(m K).", "By the fitted force constants, the lowest optical mode at Γ is 105 cm⁻¹, moving the atoms mostly along c, with 69% of its kinetic energy on Cu and 16% on Al; and the lowest mode of the waves that double the cell, at X, is 92 cm⁻¹, moving the atoms mostly perpendicular to c, with 80% of its kinetic energy on Cu and 13% on Mg. A mode can be low because its atoms are heavy, so these shares needn't show which atom is held most loosely.", "A separate calculation of its harmonic spectrum, by frozen waves, found no imaginary mode at its own wavevectors.", "The remaining notes are on the crystal's structure and ground state.", "Another structure of this formula, one from the Materials Project in space group Pmmm, lies 16 meV per atom below the crystal."]}, "run_times": {"this_property": ["Drawing of randomly displaced supercells: 3 s on 4 vCPUs (AMD EPYC).", "r²SCAN single point, 50 runs: from 10 s (128 atoms, 4 k-points) to 95 s (160 atoms, 18 k-points) on 16 vCPUs, summing to 24 min.", "r²SCAN DFPT permittivity and Born charges with their ground state (32 atoms, 72 k-points, further k-points of its own for the field's response): 52 s on 16 vCPUs (AMD EPYC).", "phono3py and FourPhonon, phonon Boltzmann transport with three-phonon scattering and randomly sampled four-phonon processes, after a fit of force constants to given forces (32 atoms, 225 three-phonon q-points): 4.9 min on 16 vCPUs (AMD EPYC).", "Together these used 8.0 vCPU-hours."]}}